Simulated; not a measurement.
{"formula": "Ca3Ni4In4", "space_group": "I-43m", "property": "surface energy and work function", "of": {"face": "(1 1 0)", "termination": "half a plane of Ca, with In at 0.53 Å beneath it as cut"}, "method": {"name": "r²SCAN on a slab", "program": "dft", "known_error": "In our r²SCAN tests, work functions were 0.2 eV too low on average and up to 0.7 (37 faces of 16 crystals), and five elements' mean surface energies within 21% of measurement; compounds' are untested."}, "notes": ["The slab has no spin, so any moment that Ni would take up at the face is left out.", "The surface stress is rough: in our test on one face of a metal, it went from 0.8 to 1.9 N/m with the mesh and the thickness.", "The cut leaves half of one plane on each side, and a face that ends in a whole plane can have very different values.", "The cut breaks 23.6 Ca–In (3.19 to 3.62 Å), 9.4 Ca–Ca (3.87 Å), 9.4 Ca–Ni (3.24 Å) and 4.7 Ni–In (2.48 Å) bonds per nm², for the two new faces together.", "The slab is bare and stoichiometric. A learned potential (PET-OMat) chose its cut and starting positions, from which r²SCAN relaxed it. A reconstruction may have been missed, and no other thickness was tried."], "structure": {"cell": {"a": 7.738}, "sites": [["Ca", "6b", 0, 0.5, 0.5], ["Ni", "8c", 0.1134, 0.1134, 0.1134], ["In", "8c", 0.2983, 0.2983, 0.2983]], "relaxed_in": "r²SCAN", "starting_structure": "a calculated one from the Alexandria database", "slab": {"atoms": 22, "thickness_A": 10.9, "surface_cell": {"a": 6.7, "b": 6.7, "gamma": 109.5}}}, "values": {"surface_energy_J_per_m2": 1.03, "work_function_eV": 2.86, "tensile_surface_stress_averaged_over_directions_N_per_m": 1.1, "outer_atoms_move_out_from_slab_middle_A": {"Ca": -0.12}}, "ground_state": {"method": "r²SCAN", "program": "dft", "energy_above_hull_meV_per_atom": 15, "magnetic_order": "none"}, "notes_on_the_results": {"notes": ["Another cut of this face gives 1.06 J/m², as the mean of its two sides."]}, "run_times": {"this_property": ["The learned potential PET-OMat, first guess at the structure, which DFT may not use (11 atoms): 7 s on 4 vCPUs (AMD EPYC).", "The learned potential PET-OMat, screening and relaxations of candidate slabs, 3 runs (at most 112 atoms): from 62 s (1 face) to 3.1 min (8 faces) on 16 vCPUs, summing to 6.1 min.", "r²SCAN relaxation in a fixed cell, 6 runs (cell with vacuum): from 30 s (22 atoms, 36 k-points, 4 steps) to 3.3 min (44 atoms, 24 k-points, 4 steps) on 16 vCPUs, summing to 10 min.", "r²SCAN single point, 7 runs: from 30 s (33 atoms, 49 k-points, cell with vacuum) to 4.7 min (44 atoms, 45 k-points, cell with vacuum) on 16 vCPUs (Intel Xeon), summing to 17 min.", "r²SCAN single point, 2 runs (11 atoms): 2.8 min (833 k-points) and 3.8 min (972 k-points) on 4 vCPUs (Intel Xeon).", "Together these used 9.3 vCPU-hours.", "These runs were for 6 cuts of its faces together."]}}